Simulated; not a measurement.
{"formula": "Ti6CuSb2", "space_group": "P-62m", "property": "magnetic moments under pressure", "method": {"name": "r²SCAN, from cells of slightly less and more volume with the shape and atoms relaxed, at 0 K", "program": "dft", "known_error": "In our tests of r²SCAN on three strongly magnetic metals, the net moment's fall with pressure was within 12% of the measured one in two of them, but three times too small in YFe₂, and in 29 crystals whose d ln m/d ln V was 1 or more, another meta-GGA found no magnetic order in half, and typically differed by a factor of two in the rest."}, "notes": ["The values leave out spin–orbit coupling."], "caution": "The crystal's structure or ground state is in some doubt; see the notes after the results.", "values": {"log_moment_slope_with_log_volume": null, "hydrostatic_bulk_modulus_GPa": 118}, "structure": {"cell": {"a": 7.195, "c": 3.543}, "sites": [["Ti", "3f", 0.3951, 0, 0], ["Ti", "3g", 0.7608, 0, 0.5], ["Cu", "1a", 0, 0, 0], ["Sb", "2d", "1/3", "2/3", 0.5]], "relaxed_in": "r²SCAN", "starting_structure": "a calculated one from the Open Quantum Materials Database"}, "ground_state": {"method": "r²SCAN", "program": "dft", "energy_above_hull_meV_per_atom": 22, "magnetic_order": "antiferromagnetic", "kind_of_order_is_decided_in_this_method": false}, "notes_on_the_results": {"notes": ["With 2% less and more volume (steps of 0.02 in ln V), and the shape and atoms relaxed, in the same magnetic order, the pressure changes by +2.51 and −2.22 GPa, which is a bulk modulus of 118 GPa. Each 1% of volume changes a by 0.24% and c by 0.52%.", "The moments are lost when squeezed, so no slope is given. From the squeezed cell to the stretched one, the integral of the spin density's size is 0.000, 0.100 and 0.169 μB per atom.", "The remaining notes are on the crystal's structure and ground state.", "The magnetic order is undecided, since the lowest states are too close to rank with confidence. Only some starts reach its moments, and DFT often gives such a metal moments that the real one lacks, so this one's may not be real."]}, "run_times": {"this_property": ["r²SCAN relaxation in a fixed cell, 7 runs (18 atoms, 300 k-points, spin-polarised): from 2.2 min to 4.2 min (both of those: 3 steps) on 16 vCPUs (AMD EPYC), summing to 22 min."]}}